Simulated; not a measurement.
{"film": "amorphous In–Ga oxide (In:Ga = 3:1)", "defect": "an oxygen vacancy", "method": "Plane-wave PAW DFT in VASP 6.6.1, with the potentials In_d, Ga_d_GW, Zn, O and H, at 450 eV, in a periodic amorphous cell of about 72 metal atoms, made self-consistent at the one k-point (¼, ¼, ¼). Each run begins with a rough one in PBEsol, which in a charged cell gives a BRMIX warning, as it starts from neutral atoms. Every run is a single point at a structure that r²SCAN relaxed in our DFT code, in a cell that a learned potential had quenched. A defect's structure is a minimum from a search about one site. It needn't be the lowest there, nor its charge the stable one. The cell has one defect for about 100 O, and a uniform background cancels any charge. Its O are matched to the perfect film's by the least movement, which also names any vacant site, and a distance from the defect is from the nearest of that site and its H. r²SCAN and LAK are meta-GGAs, and HSE06 is a screened hybrid. A shift is a core electron's binding energy, as XPS sees it, less its element's mean in the perfect cell. An initial-state shift has no hole, and is that of the depth of r²SCAN's 1s level, for the metals too. A shift with the hole comes from the cost in total energy of taking an electron from one atom's O 1s, In 3d, Ga 2p or Zn 2p shell and out of the cell, while the valence electrons relax, without spin, and the atoms and the other core electrons are held. That cost less the 1s level's depth is set against its mean over eight O, or two atoms of that metal, drawn at random from the perfect cell, and the difference is added to the initial-state shift. A defect's cell is aligned with the perfect one on the levels of the half of the atoms that lie furthest from the defect. The atoms described are any hydroxyl's O, the nearest metal to any H on metal and, where electrons are trapped, the nearby metal or pair of metals whose spheres gain most s electrons in r²SCAN. Beside an H, those must also match the metals that hold the electrons in our DFT code. If that leaves no O or no metal, the most changed one is added, which is that within 4 Å whose 1s level the defect moves most, up or down. In, Ga and Zn count as bonded to O within 2.65, 2.35 and 2.5 Å, and to H within 2.45, 2.2 and 2.25, and H to O within 1.3.", "film's_making": "The film is modelled by 8 cubic, periodic and stoichiometric cells of 180 atoms, with no surface and no hydrogen of their own. A learned potential cooled each from a melt, at 10 K/ps from 1,900 to 700 K, at no pressure. r²SCAN relaxed the cells to zero pressure, though a cube keeps a shear stress of about 1 GPa, and aged them: it put a vacancy (neutral, and +2) or a proton at each O, or a hydride beside each metal atom, relaxed, undid that and relaxed again, and kept any form that was over 0.04 eV lower with no O–O or metal–metal bond. A wider search can still find lower ones. A sputtered or ALD film isn't made so, and its structure may differ.", "known_errors": "An initial-state shift can have the wrong sign beside a defect: in our first 450 or so defects, r²SCAN's hole added 0.4 to 1.0 eV at a hydroxyl, and took 0.3 to 1.0 eV from a metal with trapped electrons, 0.2 ± 0.1 from a hydride's metal and 0.1 ± 0.2 from an O beside a vacancy. Beside a charged defect that was alone, with no free carriers, the shifts would be roughly 0.2 eV higher for each positive charge and lower for each negative one, which can be 100% of them, and that isn't added. The few drawn atoms leave the zero of the shifts with a hole unsure by about 0.04 eV, or 8% of a shift of 0.5 eV. In five defects' cells, a cutoff of 600 eV or four k-points moved r²SCAN's shifts by at most 0.01 eV, or 2% of their mean size. Between gases, such shifts were within about 5% of those of PySCF with all electrons, though each metal had only two or three gases. No larger cell was tried, and no second code has repeated a film.", "lab_check": "Against hydroxyls' measured O 1s shifts in eight crystalline hydroxides and oxyhydroxides, r²SCAN's were 14% (0.16 eV) off on average, mostly too small, which passes our bar of 25%. LAK's and HSE06's were 12% off. In amorphous InGaZnO₄, ZnGa₂O₄ and ZnAl₂O₄, seven separations of O 1s from a metal's line, less the same in that metal's own oxide, were 92% (0.23 eV) off in r²SCAN, which misses that bar, though the sources themselves scatter by 0.1 to 0.3 eV. The shifts of metal–metal bonds in GaSe and InSe had the right sign and were 33% too small, but are too few for a test. No shift at a vacancy or a hydride was checked.", "series": "XPS shifts: oxygen vacancies in amorphous In–Ga oxide (In:Ga = 3:1)", "cell": {"name": "cell 8, site 176", "atoms_with_no_defect": "In54 Ga18 O108", "side_Å": 13.25, "film's_density_g/cm³": 6.51}, "charge": "+2", "metals_about_the_vacant_site_in_the_perfect_film": "In4", "atoms_within_4_Å_of_the_defect_or_described_below,_by_their_numbers_in_this_cell,_xyz_in_Å": "the vacant site: 0.00 0.00 0.00; O 146: -2.37 -0.51 0.41; O 133: 1.64 -1.74 -0.73; In 14: -1.17 -2.00 0.96; In 6: 1.79 1.74 0.85; In 32: -1.76 1.15 1.65; In 8: 1.39 -0.47 -2.33; O 151: -0.25 0.93 -2.68; O 118: 0.59 2.77 -0.50; O 173: 0.28 1.68 2.33; O 174: 2.79 0.49 -0.62; Ga 66: -0.88 2.28 -1.56; O 141: -2.12 1.99 -0.21; O 138: -0.93 -0.74 2.68; O 172: 2.37 -0.12 1.84; Ga 59: 3.15 -1.20 0.38; In 27: 0.96 -0.28 3.32; O 73: -1.11 -3.19 -0.98; O 158: 0.23 -3.53 1.20; O 147: 0.02 -1.71 -3.51; In 53: 1.04 -3.69 -0.86", "atoms": [{"line": "O 1s of atom 141", "is": "the most changed O within 4 Å", "neighbours_(and_how_many_O_each_metal_has)": "Ga at 1.86 Å (4 O), In at 2.07 Å (6 O), In at 2.09 Å (6 O)", "from_the_defect_Å": 2.92, "in_the_perfect_film": "Ga at 1.90 Å (4 O), In at 2.08 Å (7 O), In at 2.16 Å (6 O), In at 2.39 Å (6 O)", "moved_from_there_Å": 0.39, "initial-state_shift_in_r²SCAN_eV": -0.25, "of_which_the_change_from_the_perfect_film_eV": -0.63, "shift_with_the_hole_eV": {"r²SCAN": -0.09, "LAK": -0.11, "HSE06": -0.1}}, {"line": "In 3d of atom 6", "is": "the most changed metal within 4 Å", "neighbours": "O at 2.05, 2.08, 2.12, 2.17 and 2.18 Å; nearest metal In at 3.25 Å", "from_the_defect_Å": 2.64, "in_the_perfect_film": "O at 2.11, 2.13, 2.14, 2.14, 2.21 and 2.31 Å; nearest metal In at 3.18 Å", "moved_from_there_Å": 0.35, "initial-state_shift_in_r²SCAN_eV": 0.11, "of_which_the_change_from_the_perfect_film_eV": 0.46, "shift_with_the_hole_eV": {"r²SCAN": 0.18, "LAK": 0.16, "HSE06": 0.2}}], "other_atoms_within_4_Å": {"columns": "the atom (and its neighbours), its distance from the defect in Å, its initial-state shift in r²SCAN, and the change in that from the perfect film, in eV", "rows": ["O 146 (In3, was In3Ga) 2.46 -0.40 0.06", "O 133 (In2Ga) 2.50 0.09 0.34", "In 14 (5 O, was 6 O) 2.51 0.16 0.31", "In 32 (6 O, was 7 O) 2.67 -0.17 -0.30", "In 8 (6 O) 2.76 0.29 0.32", "O 151 (In3Ga) 2.85 0.20 0.03", "O 118 (In2Ga) 2.88 0.31 0.04", "O 173 (In3Ga) 2.88 0.30 0.20", "O 174 (In2Ga2) 2.90 0.23 0.22", "Ga 66 (4 O) 2.90 -0.02 -0.19", "O 138 (In4) 2.94 0.29 0.16", "O 172 (In3Ga) 3.00 0.12 0.33", "Ga 59 (6 O) 3.39 -0.09 0.06", "In 27 (5 O) 3.47 -0.33 0.04", "O 73 (In4) 3.51 0.14 0.01", "O 158 (In4) 3.73 0.26 0.17", "O 147 (In4) 3.90 0.20 -0.07", "In 53 (6 O) 3.92 0.16 0.13"]}, "initial-state_shifts_in_r²SCAN_of_the_cell's_107_O": {"mean_change_from_the_perfect_film_of_the_12_within_4_Å_eV": 0.07, "greatest_eV": {"here": 0.71, "at_the_same_sites_in_the_perfect_film": 0.66}, "number_over_+0.8_eV": {"here": 0, "at_the_same_sites_in_the_perfect_film": 0}}, "rough_addition_to_the_shifts_beside_the_defect_if_it_were_alone,_with_no_background_or_free_carriers,_as_a_point_charge_in_the_film's_calculated_static_permittivity_eV": 0.34, "mean_seconds_for_one_hole_on_16_vCPUs,_with_the_last_two_starting_from_r²SCAN's_orbitals": {"the start in PBEsol": 264, "r²SCAN": 394, "LAK": 594, "HSE06": 2587}, "run_times": ["r²SCAN ground state, with core levels and field gradients, in VASP, 2 runs (179 to 180 atoms): 496 to 770 s each on 16 vCPUs (AMD EPYC).", "single points with a core hole in r²SCAN, then LAK, then HSE06, in VASP, 2 runs (179 atoms): 3,772 to 3,910 s each on 16 vCPUs (AMD EPYC).", "LAK ground state, with core levels and field gradients, in VASP (179 atoms): 1,109 s on 16 vCPUs (AMD EPYC).", "HSE06 ground state, with core levels and field gradients, in VASP (179 atoms): 3,261 s on 16 vCPUs (Intel Xeon)."]}